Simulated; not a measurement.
{"series": "Guests making the same hops into vacancies of amorphous Ti₆₀Ni₄₀: hop 2, between sites of Ni", "what_changes": "the guest", "about": "These values are gathered from the members' own records, and the series may have further members that aren't given here. A pair of members is compared in the methods that have both. The methods disagree on it if two put it in opposite orders, each by more than any stated margin, and it's otherwise too close to tell if one is within that margin. Signs are counted likewise. A percentage is null where the mean size is within the margin. Agreement between methods doesn't show that they're right.", "quantities": [{"quantity": "the energy of putting the guest on that site, against both elements, in eV", "methods_and_checks": ["Plane-wave PAW DFT, on paths that a learned potential proposed, in cells of 100 to 120 atoms that learned potentials quenched. The other methods are single points on them, and PBEsol's and RPBE's are scaled to their own volumes. This missed its check. In 14 cases in glasses of metals alone, changes between guests in the main method's mean activation over the host's own atom were set against those in measured activation energies of diffusion (Hahn et al., 1987; Dörner and Mehrer, 1991; Sharma et al., 1994; Faupel et al., 2003). They were off by a mean of 0.28 eV, or 99% of their measured size, and 3 of the 6 over 0.3 eV had the right sign. No barrier, binding, substitution energy or vacancy's energy was checked by itself. Sites differ, and one guest's barriers in one host scatter by a median 60% of their mean."], "members": [{"member": "Li"}, {"member": "Be"}, {"member": "B"}, {"member": "Na"}, {"member": "Mg"}, {"member": "Al"}, {"member": "Si"}, {"member": "P"}, {"member": "K"}, {"member": "Ti"}, {"member": "V"}, {"member": "Cr"}, {"member": "Mn"}, {"member": "Fe"}, {"member": "Co"}, {"member": "Cu"}, {"member": "Zn"}, {"member": "Ga"}, {"member": "Ge"}, {"member": "Y"}, {"member": "Zr"}, {"member": "Nb"}, {"member": "Mo"}, {"member": "Ru"}, {"member": "Rh"}, {"member": "Pd"}, {"member": "Ag"}, {"member": "In"}, {"member": "Sn"}, {"member": "Sb"}, {"member": "La"}, {"member": "Hf"}, {"member": "Ta"}, {"member": "W"}, {"member": "Re"}, {"member": "Ir"}, {"member": "Pt"}, {"member": "Au"}]}, {"quantity": "the guest's binding to the vacancy, positive where they attract, in eV", "methods_and_checks": ["Plane-wave PAW DFT, on paths that a learned potential proposed, in cells of 100 to 120 atoms that learned potentials quenched. The other methods are single points on them, and PBEsol's and RPBE's are scaled to their own volumes. This missed its check. In 14 cases in glasses of metals alone, changes between guests in the main method's mean activation over the host's own atom were set against those in measured activation energies of diffusion (Hahn et al., 1987; Dörner and Mehrer, 1991; Sharma et al., 1994; Faupel et al., 2003). They were off by a mean of 0.28 eV, or 99% of their measured size, and 3 of the 6 over 0.3 eV had the right sign. No barrier, binding, substitution energy or vacancy's energy was checked by itself. Sites differ, and one guest's barriers in one host scatter by a median 60% of their mean."], "members": [{"member": "Li"}, {"member": "Be"}, {"member": "B"}, {"member": "Na"}, {"member": "Mg"}, {"member": "Al"}, {"member": "Si"}, {"member": "P"}, {"member": "K"}, {"member": "Ti"}, {"member": "V"}, {"member": "Cr"}, {"member": "Mn"}, {"member": "Fe"}, {"member": "Co"}, {"member": "Cu"}, {"member": "Zn"}, {"member": "Ga"}, {"member": "Ge"}, {"member": "Y"}, {"member": "Zr"}, {"member": "Nb"}, {"member": "Mo"}, {"member": "Ru"}, {"member": "Rh"}, {"member": "Pd"}, {"member": "Ag"}, {"member": "In"}, {"member": "Sn"}, {"member": "Sb"}, {"member": "La"}, {"member": "Hf"}, {"member": "Ta"}, {"member": "W"}, {"member": "Re"}, {"member": "Ir"}, {"member": "Pt"}, {"member": "Au"}]}, {"quantity": "the hop's barrier, in eV", "methods_and_checks": ["Plane-wave PAW DFT, on paths that a learned potential proposed, in cells of 100 to 120 atoms that learned potentials quenched. The other methods are single points on them, and PBEsol's and RPBE's are scaled to their own volumes. This missed its check. In 14 cases in glasses of metals alone, changes between guests in the main method's mean activation over the host's own atom were set against those in measured activation energies of diffusion (Hahn et al., 1987; Dörner and Mehrer, 1991; Sharma et al., 1994; Faupel et al., 2003). They were off by a mean of 0.28 eV, or 99% of their measured size, and 3 of the 6 over 0.3 eV had the right sign. No barrier, binding, substitution energy or vacancy's energy was checked by itself. Sites differ, and one guest's barriers in one host scatter by a median 60% of their mean."], "members": [{"member": "Li"}, {"member": "Be"}, {"member": "B"}, {"member": "Na"}, {"member": "Mg"}, {"member": "Al"}, {"member": "Si"}, {"member": "P"}, {"member": "K"}, {"member": "Ti"}, {"member": "V"}, {"member": "Cr"}, {"member": "Mn"}, {"member": "Fe"}, {"member": "Co"}, {"member": "Ni"}, {"member": "Cu"}, {"member": "Zn"}, {"member": "Ga"}, {"member": "Ge"}, {"member": "Y"}, {"member": "Zr"}, {"member": "Nb"}, {"member": "Mo"}, {"member": "Ru"}, {"member": "Rh"}, {"member": "Pd"}, {"member": "Ag"}, {"member": "In"}, {"member": "Sn"}, {"member": "Sb"}, {"member": "La"}, {"member": "Hf"}, {"member": "Ta"}, {"member": "W"}, {"member": "Re"}, {"member": "Ir"}, {"member": "Pt"}, {"member": "Au"}]}, {"quantity": "the energy of forming the vacancy beside the guest and making the hop, over that for the host's own atom, in eV", "methods_and_checks": ["Plane-wave PAW DFT, on paths that a learned potential proposed, in cells of 100 to 120 atoms that learned potentials quenched. The other methods are single points on them, and PBEsol's and RPBE's are scaled to their own volumes. This missed its check. In 14 cases in glasses of metals alone, changes between guests in the main method's mean activation over the host's own atom were set against those in measured activation energies of diffusion (Hahn et al., 1987; Dörner and Mehrer, 1991; Sharma et al., 1994; Faupel et al., 2003). They were off by a mean of 0.28 eV, or 99% of their measured size, and 3 of the 6 over 0.3 eV had the right sign. No barrier, binding, substitution energy or vacancy's energy was checked by itself. Sites differ, and one guest's barriers in one host scatter by a median 60% of their mean."], "members": [{"member": "Li"}, {"member": "Be"}, {"member": "B"}, {"member": "Na"}, {"member": "Mg"}, {"member": "Al"}, {"member": "Si"}, {"member": "P"}, {"member": "K"}, {"member": "Ti"}, {"member": "V"}, {"member": "Cr"}, {"member": "Mn"}, {"member": "Fe"}, {"member": "Co"}, {"member": "Cu"}, {"member": "Zn"}, {"member": "Ga"}, {"member": "Ge"}, {"member": "Y"}, {"member": "Zr"}, {"member": "Nb"}, {"member": "Mo"}, {"member": "Ru"}, {"member": "Rh"}, {"member": "Pd"}, {"member": "Ag"}, {"member": "In"}, {"member": "Sn"}, {"member": "Sb"}, {"member": "La"}, {"member": "Hf"}, {"member": "Ta"}, {"member": "W"}, {"member": "Re"}, {"member": "Ir"}, {"member": "Pt"}, {"member": "Au"}]}]}